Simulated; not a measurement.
{"formula": "SrZnCo2F8", "space_group": "P2/m", "property": "electric field gradients and quadrupole couplings", "method": {"name": "r²SCAN+U (U = 2.3 eV on Co)", "program": "dft", "known_error": "In our tests on 74 crystals, none a known magnet or with a U, 83 quadrupole couplings lay typically 10% from the measured ones, but small ones can be far off, and in four salts with nearly degenerate d orbitals Fe's Mössbauer splittings were mostly 1.6 to 3 times too large."}, "notes": ["The gradients are for atoms at rest. Vzz is the tensor's principal value of largest size. A coupling is the size of eQVzz/h, for the isotope's tabulated quadrupole moment Q (Stone, IAEA, INDC(NDS)-0833, 2021). A site's number counts its element's sites in the structure's order.", "The gradients are those of the magnetic state, whose order, uneven filling of the orbitals or slight distortion can give a site a gradient or an asymmetry that the structure's symmetry forbids. Where it makes a site's atoms differ, the largest is given. An NQR line leaves out the hyperfine field of that order, which would split it.", "The remaining notes are on the crystal's structure and ground state.", "In our tests on five chlorides and bromides, the gap in r²SCAN with a U was up to 1.5 eV too narrow. We have tested no fluoride, whose gap may be several eV too narrow.", "r²SCAN+U can choose the wrong magnetic order, or give one to a crystal that really has none."], "caution": "Some of these results are doubtful; see the notes after them.", "values": {"sites": {"Sr": {"Vzz_1e21_V_per_m2": 7.16, "asymmetry": 0.38, "isotope": "87Sr", "quadrupole_coupling_size_MHz": 52.8, "highest_NQR_line_MHz": 8.7}, "Zn": {"Vzz_1e21_V_per_m2": 2.7, "asymmetry": 0.49, "isotope": "67Zn", "quadrupole_coupling_size_MHz": 7.98, "highest_NQR_line_MHz": 2.29}, "Co": {"Vzz_1e21_V_per_m2": 7.69, "asymmetry": 0.97, "isotope": "59Co", "quadrupole_coupling_size_MHz": 78.1, "highest_NQR_line_MHz": 15.0}, "F1": {"Vzz_1e21_V_per_m2": 6.41, "asymmetry": 0.17}, "F2": {"Vzz_1e21_V_per_m2": -8.69, "asymmetry": 0.41}, "F3": {"Vzz_1e21_V_per_m2": 8.62, "asymmetry": 0.23}}}, "structure": {"cell": {"a": 4.836, "b": 6.668, "c": 4.927, "beta": 91.71}, "sites": [["Sr", "1a", 0, 0, 0], ["Zn", "1b", 0, 0.5, 0], ["Co", "2l", 0.5, 0.2643, 0.5], ["F", "2m", 0.3679, 0, 0.7004], ["F", "2n", 0.3194, 0.5, 0.7124], ["F", "4o", 0.1858, 0.2845, 0.2267]], "relaxed_in": "r²SCAN+U (U = 2.3 eV on Co)", "starting_structure": "a calculated one from the Alexandria database"}, "ground_state": {"method": "r²SCAN+U", "program": "dft", "energy_above_hull_meV_per_atom": 75, "magnetic_order": "antiferromagnetic"}, "notes_on_the_results": {"notes": ["By Löwdin's projections, Co's d orbitals hold 7.17 electrons, and dxy + dx²−y² − (dxz + dyz)/2 − dz² is +0.18, with z along the axis of Vzz. These counts move charge from anions to cations, so they compare only between sites with like neighbours, and to about 0.03 electron. A positive imbalance makes Vzz more positive, but uneven p orbitals, which aren't counted, often outweigh it.", "Where the asymmetry is near 1, Vzz's sign and axis say little.", "The remaining notes are on the crystal's structure and ground state.", "The electrons with a U may settle in several states, and this is the lowest that a search found in this cell."]}, "run_times": {"this_property": ["r²SCAN+U single point with electric field gradients (24 atoms, 120 k-points, spin-polarised): 23 s on 16 vCPUs (AMD EPYC).", "r²SCAN+U single point (24 atoms, 120 k-points, spin-polarised): 38 s on 16 vCPUs (AMD EPYC).", "Together these used 16 vCPU-minutes."]}}